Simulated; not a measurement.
{"formula": "MgH2F6", "space_group": "C2/c", "property": "electric field gradients and quadrupole couplings", "method": {"name": "r²SCAN", "program": "dft", "known_error": "In our tests on 74 crystals, 83 quadrupole couplings of various elements lay typically 10% from the measured ones, and within 25% four times in five, though small ones can be far off."}, "notes": ["The gradients are for atoms at rest. Vzz is the tensor's principal value of largest size. A coupling is the size of eQVzz/h, for the isotope's tabulated quadrupole moment Q (Stone, IAEA, INDC(NDS)-0833, 2021). A site's number counts its element's sites in the structure's order.", "Our tests had no ²H.", "The remaining notes are on the crystal's structure and ground state.", "The gap of a halide in r²SCAN is typically 25 to 35% too narrow, by our tests."], "caution": "Some of these results are doubtful; see the notes after them.", "values": {"sites": {"Mg": {"Vzz_1e21_V_per_m2": -0.51, "asymmetry": 0.07, "Vzz_axis": "along c", "isotope": "25Mg", "quadrupole_coupling_size_MHz": 2.48, "highest_NQR_line_MHz": 0.743}, "H": {"Vzz_1e21_V_per_m2": 1.7, "asymmetry": 0.04, "isotope": "2H", "quadrupole_coupling_size_MHz": 0.118, "highest_NQR_line_MHz": 0.089}, "F1": {"Vzz_1e21_V_per_m2": 62.4, "asymmetry": 0.0}, "F2": {"Vzz_1e21_V_per_m2": -6.64, "asymmetry": 0.95}, "F3": {"Vzz_1e21_V_per_m2": 17.6, "asymmetry": 0.05}}}, "structure": {"cell": {"a": 8.209, "b": 8.605, "c": 5.611, "beta": 107.14}, "sites": [["Mg", "4e", 0, 0.0816, 0.25], ["H", "8f", 0.2389, 0.1864, 0.718], ["F", "8f", 0.0729, 0.4563, 0.5581], ["F", "8f", 0.1212, 0.0839, 0.616], ["F", "8f", 0.1727, 0.2304, 0.2064]], "relaxed_in": "r²SCAN", "starting_structure": "a calculated one from the Alexandria database"}, "ground_state": {"method": "r²SCAN", "program": "dft", "energy_above_hull_meV_per_atom": 16, "magnetic_order": "none"}, "notes_on_the_results": {"notes": ["Where the asymmetry is near 1, Vzz's sign and axis say little."]}, "run_times": {"this_property": ["r²SCAN single point with electric field gradients (18 atoms, 245 k-points): 16 s on 16 vCPUs (Intel Xeon)."]}}